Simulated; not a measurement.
{"material": "amorphous SiO₂/largely crystalline HfO₂ with an oxide layer of 75% Ac and 25% Y", "family": "dipole layers between amorphous silica and largely crystalline hafnia", "design": {"dopant": "Y", "codopant": "Ac", "share": 75}, "added_cations_1e14_per_cm2": {"Ac": 5.44, "Y": 1.81}, "method": "Learned potentials made this structure. NEP89 quenched the two films, and PET-MAD relaxed them, and then, with every mass set to 25 u, melted the middle of the stack at 5000 K, held it at 3200 K for 4.5 ps, cooled it to 1400 K in 9 ps and then to 100 K, and relaxed it. r²SCAN at 500 eV (PAW, Γ point, dipole correction) then relaxed it for up to 12 steps, towards 0.12 eV/Å. Atoms tagged 0 stayed where the potentials put them, and those tagged 2 moved as one body. The undoped stacks' and crystalline oxides' values were calculated beforehand in the DFT code, with the same PAW files. A threshold shift is the vacuum step of a blank, which is the same stack with a layer of HfO₂, less this stack's.", "check_against_measurements": "This method missed its check: for six elements, differences between mean shifts were 0.32 V off, where 0.25 was allowed and predicting no change gives 0.44. That supports a large change's direction, and not its size. The other quantities are unchecked. No measured shift was compared for Ac. Measured with Y alone, in other stacks: −0.14 V for 0.1 nm of its oxide, and −0.22 V for 0.7 nm (Zheng et al., IEEE Transactions on Electron Devices, 2022).", "limits": "There is no silicon channel, gate metal or fixed charge, and the layer was put at the interface by hand. The potentials have no explicit long-range electrostatics. PET-MAD's energies favour large dipoles more than r²SCAN's do, so it probably exaggerates differences between layers. The slab's free faces can set its gap. The melt's height is fixed by an assumed volume for each oxide, which the added thickness mostly repeats.", "note": "This is one small glass. Its step scatters from glass to glass by 0.6 to 1.2 V, depending on the layer, so only the mean of many is a prediction. A state's shares are as the DFT code divides it among the atoms, and another division would give other shares.", "zero_of_the_shifts": "The blank only adds HfO₂ to HfO₂, which should shift nothing, yet its vacuum step lies 0.26 ± 0.05 V from that of the stack with no layer, for an unknown cause. So the zero of these shifts is unsure by about that much, and those from the blank were mostly more negative than the measured ones.", "threshold_shift_of_all_cells_V": {"mean": -0.555, "standard_error": 0.07, "cells": 128, "mean_from_the_stack_with_no_layer": -0.291}, "r2SCAN": {"vacuum_step_hafnia_less_silica_eV": -1.087, "slab_gap_eV": 3.822, "highest_filled_state_shares": {"O": 0.95, "Si": 0.03, "Hf": 0.0, "Y": 0.0, "Ac": 0.02}, "lowest_empty_state_shares": {"O": 0.4, "Si": 0.0, "Hf": 0.59, "Y": 0.0, "Ac": 0.01}, "threshold_shift_V": -0.433, "largest_force_left_eV_per_angstrom": 0.096, "dopants": {"Ac": {"effective_coordination_number": 5.88, "oxygen_bond_angstrom": 2.559, "share_of_its_oxygens_on_Si": 0.53, "share_of_its_oxygens_on_Hf": 0.53}, "Y": {"effective_coordination_number": 4.53, "oxygen_bond_angstrom": 2.213, "share_of_its_oxygens_on_Si": 0.5, "share_of_its_oxygens_on_Hf": 0.5}}, "Si_O_Si_bridges": 39, "oxygens_on_one_Si": 18, "O_O_bonds": 0}, "structure_from_the_learned_potentials": {"cell_angstrom": [10.5, 10.5, 30.0], "elements": "O Si O Si O O O Si O O Si Si O O Si Si O Si O Si O O O O O O Si O O Si Si O Si O O O O O O O O O Si O Si Si Si Si O O O O O O O O Si Si O O O O Si Si O O Si O O O O Si O O Hf O Hf O O O O O O O Hf Hf O Hf O O O O O O O O O O O Hf O Hf O O O Hf Hf O Hf O Hf O O O O Hf O O O O O Hf Hf Hf O Hf O Hf O O O O O Hf Hf O Hf Hf Hf O Hf O Hf O Y Ac O O O Ac O O O Ac Y Ac O O Ac Ac O O O O", "tags": "10011010111001110001011000111001110010000001100101111000100010110011111012112111111111122212211122222221211122212221212122211111222121122221112211111111111111111111", "positions_angstrom": [[5.014, 0.5, 11.401], [8.084, 5.656, 6.688], [2.458, 1.23, 7.884], [0.963, 0.892, 12.427], [4.21, 6.322, 10.055], [4.621, 7.228, 5.593], [2.417, 3.005, 9.958], [8.967, 0.831, 7.272], [7.437, 2.386, 16.027], [3.984, 7.097, 12.65], [2.741, 3.345, 11.508], [7.81, 8.662, 6.89], [7.625, 8.585, 8.523], [8.185, 7.031, 10.469], [3.496, 7.315, 11.154], [7.94, 8.552, 10.078], [8.011, 5.58, 8.317], [2.859, 3.557, 5.855], [8.404, 7.239, 6.361], [9.745, 5.597, 17.168], [5.014, 1.647, 7.331], [9.33, 6.458, 15.813], [9.944, 6.485, 12.677], [6.356, 9.006, 6.258], [0.539, 3.223, 8.053], [4.599, 8.04, 8.057], [5.647, 2.04, 11.368], [9.114, 4.77, 10.762], [4.272, 3.379, 15.722], [5.016, 5.669, 6.007], [3.93, 6.607, 8.483], [6.599, 8.97, 10.943], [1.248, 7.38, 9.332], [2.407, 4.749, 12.099], [9.648, 1.973, 6.324], [4.716, 5.544, 7.585], [0.754, 0.476, 10.869], [10.43, 6.488, 9.041], [6.643, 5.344, 5.923], [5.637, 10.237, 8.846], [2.336, 6.854, 8.241], [2.965, 3.714, 7.467], [6.07, 1.26, 8.478], [9.504, 4.012, 13.313], [3.845, 4.569, 16.795], [10.417, 3.417, 6.534], [4.815, 8.59, 6.527], [8.457, 7.836, 15.942], [9.85, 0.458, 8.567], [9.197, 9.443, 10.525], [1.592, 9.584, 17.587], [1.917, 10.41, 13.323], [1.886, 7.248, 10.842], [3.967, 4.629, 5.26], [7.546, 1.38, 7.831], [0.984, 8.976, 9.132], [5.239, 9.741, 10.376], [3.644, 0.997, 6.742], [3.87, 9.921, 6.312], [9.304, 4.615, 6.303], [4.329, 2.917, 11.805], [1.226, 3.705, 5.552], [8.985, 5.891, 9.602], [8.944, 5.251, 12.385], [8.76, 9.914, 6.485], [3.258, 1.998, 5.496], [10.484, 10.095, 9.757], [3.966, 8.824, 10.644], [6.059, 2.218, 9.806], [7.407, 5.551, 12.798], [10.082, 1.049, 13.258], [2.073, 2.758, 8.419], [4.125, 4.709, 20.193], [3.238, 9.002, 22.918], [1.068, 2.739, 17.168], [1.254, 5.129, 20.529], [1.486, 7.888, 23.203], [8.948, 8.141, 20.538], [5.291, 4.563, 17.61], [10.066, 2.912, 18.68], [0.297, 4.521, 16.496], [8.492, 2.508, 21.09], [8.774, 8.896, 14.78], [2.217, 1.401, 16.072], [3.314, 2.923, 19.833], [3.046, 6.272, 20.69], [5.004, 2.416, 21.036], [10.236, 10.474, 24.306], [8.485, 4.072, 24.732], [4.984, 4.072, 24.74], [6.482, 7.786, 18.83], [8.488, 1.266, 24.681], [1.488, 9.326, 24.73], [7.037, 2.543, 18.767], [1.444, 7.821, 21.009], [1.495, 2.522, 21.028], [10.235, 9.002, 22.917], [8.485, 9.324, 24.732], [4.986, 6.515, 24.683], [3.237, 5.222, 24.308], [10.233, 1.225, 22.722], [3.238, 10.471, 24.309], [1.483, 6.516, 24.675], [0.188, 6.486, 18.27], [1.482, 1.268, 24.679], [10.206, 3.56, 20.562], [10.342, 6.678, 20.354], [4.445, 1.886, 18.534], [6.736, 10.472, 24.309], [3.238, 3.752, 22.917], [8.484, 2.636, 23.206], [3.342, 10.155, 19.681], [6.732, 3.753, 22.919], [3.238, 1.225, 22.726], [4.986, 9.323, 24.736], [3.191, 0.37, 17.659], [6.731, 6.476, 22.727], [4.359, 9.08, 17.392], [6.734, 9.004, 22.916], [7.316, 10.491, 17.346], [10.236, 6.474, 22.722], [8.485, 7.887, 23.206], [6.734, 5.221, 24.31], [5.914, 9.509, 16.224], [6.39, 10.166, 20.004], [8.599, 1.619, 17.722], [9.037, 5.183, 20.544], [5.713, 2.578, 17.029], [1.489, 4.074, 24.732], [3.237, 6.475, 22.725], [4.989, 1.266, 24.685], [5.388, 9.629, 14.337], [8.487, 6.513, 24.676], [4.762, 8.734, 19.524], [8.011, 9.134, 19.019], [10.237, 3.75, 22.917], [4.986, 7.885, 23.207], [1.488, 2.636, 23.205], [10.237, 5.222, 24.305], [3.396, 7.232, 19.003], [6.702, 1.54, 20.578], [1.874, 1.63, 18.713], [4.985, 2.635, 23.209], [6.734, 1.227, 22.725], [8.431, 2.344, 13.927], [1.003, 10.46, 20.382], [9.21, 0.316, 19.205], [2.733, 3.93, 17.877], [8.385, 5.167, 17.869], [6.714, 5.42, 19.491], [1.925, 2.233, 12.426], [3.265, 5.88, 16.121], [6.816, 7.664, 15.822], [6.271, 7.488, 13.262], [2.109, 7.459, 17.223], [3.922, 1.166, 14.03], [4.761, 7.567, 21.11], [8.911, 8.391, 17.404], [0.409, 9.928, 15.261], [1.26, 5.84, 13.907], [1.414, 7.806, 15.226], [6.711, 2.137, 12.557], [10.027, 1.626, 16.333], [4.86, 0.844, 16.269]]}, "structure_after_r2SCAN": {"cell_angstrom": [10.5, 10.5, 30.0], "elements": "O Si O Si O O O Si O O Si Si O O Si Si O Si O Si O O O O O O Si O O Si Si O Si O O O O O O O O O Si O Si Si Si Si O O O O O O O O Si Si O O O O Si Si O O Si O O O O Si O O Hf O Hf O O O O O O O Hf Hf O Hf O O O O O O O O O O O Hf O Hf O O O Hf Hf O Hf O Hf O O O O Hf O O O O O Hf Hf Hf O Hf O Hf O O O O O Hf Hf O Hf Hf Hf O Hf O Hf O Y Ac O O O Ac O O O Ac Y Ac O O Ac Ac O O O O", "tags": "10011010111001110001011000111001110010000001100101111000100010110011111012112111111111122212211122222221211122212221212122211111222121122221112211111111111111111111", "positions_angstrom": [[5.01, 0.445, 11.342], [8.084, 5.656, 6.688], [2.458, 1.23, 7.884], [0.934, 0.822, 12.347], [4.225, 6.282, 10.03], [4.621, 7.228, 5.593], [2.462, 2.888, 9.949], [8.967, 0.831, 7.272], [7.296, 1.944, 15.866], [4.082, 6.99, 12.597], [2.788, 3.222, 11.497], [7.81, 8.662, 6.89], [7.625, 8.585, 8.523], [8.164, 6.971, 10.478], [3.51, 7.25, 11.158], [7.954, 8.506, 10.069], [8.011, 5.58, 8.317], [2.859, 3.557, 5.855], [8.404, 7.239, 6.361], [9.65, 5.047, 16.895], [5.014, 1.647, 7.331], [9.288, 5.948, 15.555], [9.882, 6.248, 12.552], [6.356, 9.006, 6.258], [0.539, 3.223, 8.053], [4.599, 8.04, 8.057], [5.674, 1.974, 11.351], [9.132, 4.616, 10.598], [4.11, 2.833, 15.501], [5.016, 5.669, 6.007], [3.93, 6.607, 8.483], [6.607, 8.922, 10.902], [1.255, 7.378, 9.342], [2.465, 4.671, 11.95], [9.648, 1.973, 6.324], [4.716, 5.544, 7.585], [0.731, 0.551, 10.765], [10.43, 6.488, 9.041], [6.643, 5.344, 5.923], [5.637, 10.237, 8.846], [2.336, 6.854, 8.241], [2.965, 3.714, 7.467], [6.07, 1.26, 8.478], [9.759, 3.718, 13.084], [3.661, 4.019, 16.575], [10.417, 3.417, 6.534], [4.815, 8.59, 6.527], [8.391, 7.318, 15.663], [9.85, 0.458, 8.567], [9.218, 9.383, 10.52], [1.386, 9.095, 17.51], [1.82, 10.183, 13.09], [1.898, 7.219, 10.836], [3.967, 4.629, 5.26], [7.546, 1.38, 7.831], [0.984, 8.976, 9.132], [5.241, 9.679, 10.347], [3.644, 0.997, 6.742], [3.87, 9.921, 6.312], [9.304, 4.615, 6.303], [4.361, 2.815, 11.835], [1.226, 3.705, 5.552], [9.002, 5.852, 9.587], [9.026, 4.928, 12.255], [8.76, 9.914, 6.485], [3.258, 1.998, 5.496], [10.476, 10.083, 9.739], [3.968, 8.766, 10.613], [6.057, 2.218, 9.793], [7.485, 4.979, 12.737], [10.042, 0.903, 13.157], [2.073, 2.758, 8.419], [4.023, 4.061, 19.966], [3.093, 8.265, 22.649], [0.928, 2.173, 16.947], [1.136, 4.448, 20.215], [1.341, 7.15, 22.935], [8.836, 7.478, 20.161], [5.118, 4.041, 17.367], [9.921, 2.324, 18.437], [0.144, 3.926, 16.221], [8.347, 1.844, 20.845], [8.645, 8.312, 14.429], [2.077, 0.837, 15.869], [3.154, 2.296, 19.64], [2.922, 5.616, 20.4], [4.85, 1.726, 20.803], [10.092, 9.737, 24.038], [8.34, 3.335, 24.464], [4.839, 3.334, 24.471], [6.334, 7.248, 18.462], [8.343, 0.529, 24.413], [1.344, 8.589, 24.462], [6.865, 1.981, 18.561], [1.307, 7.121, 20.747], [1.334, 1.85, 20.801], [10.091, 8.265, 22.648], [8.34, 8.587, 24.464], [4.841, 5.778, 24.414], [3.093, 4.485, 24.04], [10.088, 0.488, 22.453], [3.093, 9.734, 24.04], [1.338, 5.779, 24.407], [0.106, 5.922, 17.986], [1.337, 0.53, 24.41], [10.058, 2.899, 20.328], [10.221, 6.003, 20.028], [4.292, 1.327, 18.315], [6.592, 9.735, 24.04], [3.094, 3.015, 22.649], [8.34, 1.899, 22.938], [3.262, 9.562, 19.443], [6.587, 3.016, 22.65], [3.093, 0.488, 22.458], [4.842, 8.586, 24.467], [3.059, -0.176, 17.429], [6.586, 5.739, 22.458], [4.137, 8.493, 17.111], [6.589, 8.266, 22.648], [7.182, 9.937, 17.076], [10.091, 5.737, 22.454], [8.34, 7.15, 22.938], [6.59, 4.484, 24.042], [5.778, 8.94, 15.994], [6.25, 9.536, 19.726], [8.435, 1.087, 17.478], [8.914, 4.531, 20.291], [5.551, 2.051, 16.834], [1.344, 3.337, 24.464], [3.093, 5.738, 22.456], [4.845, 0.529, 24.416], [5.434, 9.205, 14.126], [8.343, 5.776, 24.408], [4.63, 8.113, 19.251], [7.891, 8.554, 18.704], [10.092, 3.013, 22.648], [4.841, 7.148, 22.939], [1.343, 1.899, 22.936], [10.092, 4.485, 24.037], [3.301, 6.588, 18.739], [6.559, 0.893, 20.311], [1.744, 1.075, 18.492], [4.84, 1.898, 22.94], [6.59, 0.49, 22.456], [8.447, 2.244, 13.856], [0.851, 9.764, 20.028], [8.995, -0.238, 18.987], [2.579, 3.356, 17.662], [8.286, 4.64, 17.601], [6.569, 4.878, 19.247], [1.95, 2.132, 12.438], [3.024, 5.31, 15.914], [6.754, 7.13, 15.594], [6.501, 7.121, 12.981], [2.032, 7.037, 16.994], [3.892, 0.719, 13.833], [4.653, 6.895, 20.827], [8.885, 7.934, 17.086], [0.247, 9.507, 14.951], [1.224, 5.462, 13.803], [1.437, 7.501, 15.031], [6.779, 1.96, 12.489], [9.857, 1.112, 16.093], [4.749, 0.292, 16.096]]}, "run_times": ["melt and quench of 2 cells with the learned potential PET-MAD, 64 runs (164 atoms): 2,298 to 8,428 s each on 4 vCPUs (AMD EPYC, Intel Xeon).", "r²SCAN relaxation, 128 runs (164 atoms): 363 to 3,059 s each on 16 vCPUs (AMD EPYC, Intel Xeon).", "HSE06 single point, 4 runs (164 atoms): 1,008 to 1,417 s each on 16 vCPUs (AMD EPYC, Intel Xeon)."]}